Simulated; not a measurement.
{"formula": "CaMgBr4", "space_group": "C2/m", "property": "spin–orbit splittings at the band edges", "method": {"name": "r²SCAN with spin–orbit coupling", "program": "dft", "known_error": "In our tests on 11 semiconductors with no atom heavier than tellurium, r²SCAN's split-off energies were typically 5% under the measured ones (in Carrier and Wei, arXiv:cond-mat/0403409), while its gaps are usually too narrow, and its spin splittings have had only one test against measurement (Sakano et al., arXiv:1205.3005)."}, "notes": ["The bands, and so the gap, were made self-consistent with spin–orbit coupling, with no atom moved.", "The crystal has an inversion, which with time reversal keeps every level twofold, so no band's spins are split.", "The remaining notes are on the crystal's structure and ground state.", "The gap of a halide in r²SCAN+rVV10 is typically 25 to 35% too narrow, by our tests."], "structure": {"cell": {"a": 14.31, "b": 4.009, "c": 7.01, "beta": 118.88}, "sites": [["Ca", "2a", 0, 0, 0], ["Mg", "2d", 0, 0.5, 0.5], ["Br", "4i", 0.1209, 0, 0.769], ["Br", "4i", 0.3767, 0, 0.6895]], "relaxed_in": "r²SCAN+rVV10", "starting_structure": "a calculated one from the Alexandria database"}, "values": {"r²SCAN_gap_without_the_coupling_eV": 4.83, "r²SCAN_gap_with_the_coupling_eV": 4.72, "valence_top_at": "Γ", "conduction_bottom_at": "Γ", "valence_split_off_energy_eV": 0.51, "valence_spin_splitting_meV": 0, "valence_spin_splitting_coefficient_α_eV_Å": 0, "conduction_spin_splitting_meV": 0, "conduction_spin_splitting_coefficient_α_eV_Å": 0}, "ground_state": {"method": "r²SCAN+rVV10", "program": "dft", "energy_above_hull_meV_per_atom": 19, "magnetic_order": "none"}, "notes_on_the_results": {"notes": ["Without the coupling, the valence edge at Γ has three levels within 288 meV. With it, the second pair of levels there lies 204 meV lower than the first, and the third 652 meV lower. That fits one threefold level which the crystal field has split, with a split-off energy of 511 meV, though the levels' orbitals weren't examined.", "Without the coupling, the conduction edge isn't a threefold level that lies clear of the other bands, so it gets no split-off energy."]}, "run_times": {"this_property": ["r²SCAN single point, 2 runs (6 atoms): 11 s (48 k-points) and 22 s (243 k-points) on 4 vCPUs (Intel Xeon).", "r²SCAN single point with band energies, 2 runs (6 atoms, 48 k-points): 6 s (bands at 5 k-points) and 27 s (bands at 104 k-points) on 4 vCPUs (Intel Xeon).", "r²SCAN+SOC single point with band energies (6 atoms, 48 k-points, with a search for the band edges over many further k-points): 12 s on 16 vCPUs (Intel Xeon).", "Together these used 7.6 vCPU-minutes."]}}